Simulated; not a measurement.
{"formula": "HfSeS", "space_group": "P2_1/m", "property": "lattice thermal conductivity", "of": {"temperature_K": 300}, "method": {"name": "the phonons' Boltzmann equation with three-phonon, four-phonon and isotope scattering, and wave-like tunnelling between branches, on forces from r²SCAN+rVV10", "program": "The DFT code, phono3py 4.13 and FourPhonon 1.3, with our own scripts for the force constants", "known_error": "In our test of r²SCAN+rVV10 near 300 K on 14 crystals of layers or chains, and none of molecules, it was typically a factor of 1.4 from the measured value, and mostly too high."}, "notes": ["Se and S are ordered here on sites with like surroundings, over which a real sample may mix them at random. The conductivity is the ordered model's. Scattering by disorder is left out, so the disordered alloy's may be several times lower, above all where it mixes unlike masses.", "The conductivity is a mean over directions, for the perfect lattice as it is at 0 K, whether or not that survives to this temperature.", "The force constants were fitted to the forces in 244 randomly displaced supercells, with Born charges found by perturbation theory with r²SCAN.", "Across weak bonds the value is the least sure: in three layered crystals, other random supercells moved it by 11 to 24%, and the ratio of the best direction to the worst by up to 37%.", "The strongest bonds set the cubic forces' share, which says little of a loosely held atom.", "The carriers' medians are weighted by the heat that each mode carries, and that of the free path needn't be the product of the other two. These medians follow whichever modes still carry the heat, so more scattering can raise them.", "The carriers' speed along a direction is only its part that way, and the figures that name no direction are of the mean.", "Branches are counted from the lowest at each wavevector.", "The phonons' mesh has 2,057 wavevectors, and a listed mode's share of the heat is that of all its equivalent wavevectors together. The modes nearest Γ also stand for the longer waves that the mesh misses, so their shares, and those of the lowest frequencies, depend on the mesh.", "Tunnelling between branches is in the conductivity, and is left out of the shares of the heat and of the medians.", "The grains' walls are taken to scatter every phonon. The values by axis within one grain include tunnelling.", "Wavevectors q are in the reciprocal axes of the conventional cell.", "The values leave out spin–orbit coupling.", "The remaining notes are on the crystal's structure and ground state.", "With spin–orbit coupling a gap in r²SCAN+rVV10 is usually too narrow, so it needn't be nearer the real one than the gap without."], "caution": "The crystal's structure or ground state is in some doubt; see the notes after the results.", "structure": {"cell": {"a": 6.388, "b": 3.691, "c": 6.099, "beta": 90.73}, "sites": [["Hf", "2e", 0.2452, 0.25, 0.0035], ["Se", "2e", 0.5867, 0.25, 0.2583], ["S", "2e", 0.9137, 0.25, 0.7671]], "relaxed_in": "r²SCAN+rVV10", "starting_structure": "a calculated one from the Alexandria database"}, "values": {"conductivity_W_per_m_K": 9.2, "conductivity_by_axis_W_per_m_K": {"a": 12, "b": 13, "c": 2.0}, "isotopically_pure_conductivity_W_per_m_K": 9.3, "conductivity_in_100_nm_grains_W_per_m_K": 4.9, "conductivity_by_axis_within_one_100_nm_grain_W_per_m_K": {"a": 6.5, "b": 7.3, "c": 0.9}, "frequency_below_which_heat_is_carried_in_100_nm_grains_cm-1": {"50%": 67, "90%": 120}, "percent_of_heat_by_the_lowest_three_branches_in_100_nm_grains": 49, "lattice_thermal_diffusivity_mm2_per_s": 5.7, "isochoric_heat_capacity_MJ_per_m3_K": 1.61, "heat_carriers": {"median_free_path_nm": 67, "median_speed_km_per_s": 2.7, "median_lifetime_ps": 24, "percent_of_heat_capacity_that_carries_half_the_heat": 1.7}, "heat_carriers_along_the_best_direction": {"median_speed_km_per_s": 2.2, "median_lifetime_ps": 19, "percent_of_heat_capacity_that_carries_half_the_heat": 1.1}, "heat_carriers_along_the_worst_direction": {"median_speed_km_per_s": 1.4, "median_lifetime_ps": 75, "percent_of_heat_capacity_that_carries_half_the_heat": 0.17}, "frequency_below_which_heat_is_carried_cm-1": {"50%": 41, "90%": 104}, "percent_of_heat_by_frequency_cm-1": {"0 to 20": 11, "20 to 40": 38, "40 to 60": 12, "60 to 80": 13, "80 to 100": 14, "100 to 120": 6, "120 to 140": 2, "over 140": 4}, "percent_of_heat_by_branch": {"1": 17, "2": 18, "3": 30, "4": 18, "5": 10, "6": 2, "7 to 18": 5}, "modes_that_carry_the_most_heat": [{"branch": 3, "at": "q = (0, 1/17, 1/11)", "equivalent_wavevectors": 4, "frequency_cm-1": 25, "speed_km_per_s": 4.3, "lifetime_ps": 160, "percent_of_heat": 3.1}, {"branch": 3, "at": "q = (0, 1/17, 0)", "equivalent_wavevectors": 2, "frequency_cm-1": 24, "speed_km_per_s": 4.5, "lifetime_ps": 190, "percent_of_heat": 2.5}, {"branch": 3, "at": "q = (1/11, 0, 0)", "equivalent_wavevectors": 2, "frequency_cm-1": 21, "speed_km_per_s": 4.5, "lifetime_ps": 210, "percent_of_heat": 2.3}, {"branch": 3, "at": "q = (1/11, 0, −1/11)", "equivalent_wavevectors": 2, "frequency_cm-1": 22, "speed_km_per_s": 4.2, "lifetime_ps": 240, "percent_of_heat": 2.2}, {"branch": 2, "at": "q = (0, 1/17, 0)", "equivalent_wavevectors": 2, "frequency_cm-1": 16, "speed_km_per_s": 2.8, "lifetime_ps": 260, "percent_of_heat": 1.4}, {"branch": 3, "at": "q = (1/11, 1/17, 0)", "equivalent_wavevectors": 4, "frequency_cm-1": 32, "speed_km_per_s": 4.4, "lifetime_ps": 68, "percent_of_heat": 1.4}, {"branch": 2, "at": "q = (0, 1/17, 1/11)", "equivalent_wavevectors": 4, "frequency_cm-1": 16, "speed_km_per_s": 2.7, "lifetime_ps": 170, "percent_of_heat": 1.3}, {"branch": 3, "at": "q = (1/11, 1/17, 1/11)", "equivalent_wavevectors": 4, "frequency_cm-1": 32, "speed_km_per_s": 4.2, "lifetime_ps": 78, "percent_of_heat": 1.3}], "heat_capacity_weighted_anharmonic_linewidth_percent_of_frequency": 3.3, "cubic_forces_at_classical_thermal_displacements_percent_of_harmonic": 17, "four_phonon_percent_of_heat_carrying_phonons_scattering": 7, "tunnelling_percent_of_conductivity": 1}, "ground_state": {"method": "r²SCAN+rVV10", "program": "dft", "energy_above_hull_meV_per_atom": 2, "magnetic_order": "none"}, "notes_on_the_results": {"notes": ["The conductivity would be 10% higher without four-phonon scattering, and 6% lower in the relaxation-time approximation.", "Our own correction for the longest sound waves, which phono3py's mesh samples poorly, gives 9% of the conductivity.", "By the fitted force constants, the lowest optical mode at Γ is 59 cm⁻¹, moving the atoms mostly along c, with 86% of its kinetic energy on Hf and 11% on Se; and the lowest mode of the waves that double the cell, at q = (0, 0, 1/2), is 21 cm⁻¹, moving the atoms mostly along b, with 65% of its kinetic energy on Hf, 24% on Se and 11% on S. Under 40 cm⁻¹ the fit can be off by tens of cm⁻¹, and can hide a weak instability. A mode can be low because its atoms are heavy, so these shares needn't show which atom is held most loosely.", "A separate calculation of its harmonic spectrum, by frozen waves, found no imaginary mode at its own wavevectors.", "The remaining notes are on the crystal's structure and ground state.", "At its size, the gap in r²SCAN+rVV10 is typically 20 to 40% too narrow, by our tests, and can be under half the real one."]}, "run_times": {"this_property": ["Drawing of randomly displaced supercells: 2 s on 4 vCPUs (AMD EPYC).", "r²SCAN+rVV10 single point, 150 runs: from 13 s (24 atoms, 2×2×2 k-mesh) to 32 s (30 atoms, 2×2×2 k-mesh) on 4 vCPUs (AMD EPYC), summing to 51 min.", "r²SCAN+rVV10 single point, 98 runs: from 8 s (24 atoms, 15 k-points) to 22 s (30 atoms, 3×3×3 k-mesh) on 16 vCPUs (AMD EPYC), summing to 20 min.", "r²SCAN DFPT permittivity and Born charges with their ground state (6 atoms, 168 k-points, further k-points of its own for the field's response): 29 s on 16 vCPUs (AMD EPYC).", "phono3py and FourPhonon, phonon Boltzmann transport with three-phonon scattering and randomly sampled four-phonon processes, after a fit of force constants to given forces (6 atoms, 2,057 three-phonon q-points): 5.7 min on 16 vCPUs (AMD EPYC).", "Together these used 10 vCPU-hours."]}}